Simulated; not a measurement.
{"formula": "Rb2Ag2CaBr6", "space_group": "C2/m", "property": "orbital make-up of the electronic states", "method": {"name": "r²SCAN+rVV10, with Löwdin's projections of the states", "program": "our DFT code", "known_error": "In our tests on 61 crystals, our DFT code and VASP agreed within 0.05 eV on a centre and 1 point on a share nine times in ten, but another choice of orbitals often changes a share by 10 to 60% of itself, and typically moves a centre by 0.1 eV, or by 0.3 for an early metal's d and 0.7 for a metal's p."}, "notes": ["Our DFT code projects the states on free atoms' orbitals, made orthogonal by Löwdin's method, and our own script averages over energy, so counts and shares are approximate.", "A shell's centre is the mean energy of the middle 80% of its filled states, over all its element's atoms, and its marks are the means around their 10% and 90% points. Its count includes its share of the bonds, so a formally empty shell has one too.", "Energies are from the valence-band top, and states are counted down to −12 eV, or −17 for Rb 4p and Br 4p. A shell may have gaps between its marks, so its centre is a mean and needn't be a level. Weight in a distant band can pull a mark far out, and the centre too.", "The shares of the highest filled and the lowest empty state are means over any states that are degenerate with them. Those within 0.3 eV can differ, since a flatter band nearby can outweigh that state.", "The empty d shell of Ca is projected on for the shares, and not for the counts.", "The d shell of Ca is wide enough to take in part of the neighbours' states, so its weight in the filled states can be too high.", "These states are calculated without spin–orbit coupling, which would split Br 4p and Rb 4p.", "The remaining notes are on the crystal's structure and ground state.", "r²SCAN+rVV10 puts Cu's and Ag's filled d levels too high, so such a compound's gap is typically 1 to 2 eV too narrow, and can close."], "caution": "Some of these results are doubtful; see the notes after them.", "values": {"filled_shells": {"Rb 4p": {"electrons_per_atom": 6.0, "centre_eV": -9.83, "lower_mark_eV": -9.9, "upper_mark_eV": -9.8}, "Ag 4d": {"electrons_per_atom": 9.9, "centre_eV": -2.39, "lower_mark_eV": -3.5, "upper_mark_eV": -0.8}, "Br 4p": {"electrons_per_atom": 5.7, "centre_eV": -1.82, "lower_mark_eV": -3.4, "upper_mark_eV": -0.7}}, "shares_within_0.3_eV_of_the_valence_band_top_percent": {"Br 4p": 66, "Ag 4d": 31, "Ca 3d": 1, "the rest": 2}, "shares_within_0.3_eV_of_the_conduction_band_bottom_percent": {"Br 4p": 12, "Ag 4d": 2, "Ca 3d": 1, "the rest": 85}, "shares_of_the_highest_filled_state_percent": {"Br 4p": 70, "Ag 4d": 29, "the rest": 1}, "shares_of_the_lowest_empty_state_percent": {"Br 4p": 8, "Ag 4d": 2, "Ca 3d": 1, "the rest": 88}}, "structure": {"cell": {"a": 14.554, "b": 7.717, "c": 7.579, "beta": 120}, "sites": [["Rb", "4i", 0.2458, 0, 0.6964], ["Ag", "4i", 0.4247, 0, 0.2917], ["Ca", "2a", 0, 0, 0], ["Br", "4i", 0.2218, 0, 0.1202], ["Br", "8j", 0.0577, 0.2526, 0.3148]], "relaxed_in": "r²SCAN+rVV10", "starting_structure": "a calculated one from the Alexandria database"}, "ground_state": {"method": "r²SCAN+rVV10", "program": "our DFT code", "energy_above_hull_meV_per_atom": 68, "magnetic_order": "none"}, "notes_on_the_results": {"notes": ["The highest energy at which Rb 4p holds most of the states is −9.78 eV, and the next band begins 5.60 eV above that.", "The rest of the states lies in shells that aren't named, such as most elements' outer s, or in no orbital, as between the atoms. At the conduction-band bottom it is so large that the named shells are a poor description. Most metals' empty p shells aren't projected on, so their neighbours' counts and shares take in part of that weight."]}, "run_times": {"this_property": ["Our DFT code, r²SCAN+rVV10 single point with density of states, 2 runs (11 atoms, 4×4×4 k-mesh, 9×9×9 k-mesh for the density of states): 46 to 72 s each on 16 vCPUs (Intel Xeon).", "Of these, the runs added for the analysis of the shells (methods run: r²SCAN+rVV10) used 19 vCPU-minutes.", "Of these, the runs added for the analysis of the band edges (methods run: r²SCAN+rVV10) used 12 vCPU-minutes.", "A calculation may also rest on runs that weren't added for it."]}}